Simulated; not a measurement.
{"formula": "CeIr5", "space_group": "P6/mmm", "property": "magnetic ordering temperature, exchange couplings and magnons", "method": {"name": "r²SCAN linear response, with a classical Monte Carlo", "program": "The DFT code and UppASD 6.0.2"}, "notes": ["The spins are turned slightly, with all the electrons free to relax, and the energy is mapped on E = −Σ J e·e over pairs of unit vectors, so a positive J favours parallel spins.", "The response is on a k-mesh of 1,200 points, with 72 empty bands and a smearing of 0.1 eV.", "The Curie–Weiss temperature is much rougher than an ordering temperature, and can have the wrong sign where couplings compete.", "The remaining notes are on the crystal's structure and ground state.", "r²SCAN leaves the 4f electron of trivalent Ce at the Fermi level, which can make an insulator a metal. A partly filled 4f shell has several states in r²SCAN, and a calculation can end in one that is up to 0.1 eV per atom above the lowest."], "caution": "Some of these results are doubtful; see the notes after them.", "values": {"curie_temperature_K": null}, "structure": {"cell": {"a": 5.264, "c": 4.335}, "sites": [["Ce", "1a", 0, 0, 0], ["Ir", "2c", "1/3", "2/3", 0], ["Ir", "3g", 0.5, 0, 0.5]], "relaxed_in": "r²SCAN", "starting_structure": "a measured one from the Crystallography Open Database"}, "ground_state": {"method": "r²SCAN", "program": "dft", "energy_above_hull_meV_per_atom": 59, "magnetic_order": "ferromagnetic", "kind_of_order_is_decided_in_this_method": false}, "notes_on_the_results": {"notes": ["Because of the f moments of Ce, none of the figures below is given as a value.", "No d or f shell in it has a moment of over 0.25 μB, so the model takes the atoms with the largest moments for its spins. Such moments needn't act as rigid spins, so its temperatures may be far off.", "In this calculation it is a metal. Its spins are Ce 0.23 μB, with what they induce around them. Spin–orbit coupling is left out, and the functional describes the f moments of Ce badly, so what follows may be far from the truth.", "The chief couplings in meV, each with the first atom's number of such neighbours: Ce–Ce +0.10 (2 at 4.34 Å), +0.99 (6 at 5.26 Å), +0.08 (12 at 6.82 Å), −0.11 (6 at 9.12 Å).", "All of one atom's couplings add up to: Ce +6.44 meV. The model fades them out between 7 and 14 Å, and each sum is of the faded ones, though the chief couplings are given whole.", "In the model this order is stable against every small turn, so no spiral, canting or other order lies lower.", "In a classical Monte Carlo (UppASD) it orders at 18 K, against 25 K in mean field. Moments this small change their size as they turn, which the model leaves out, so the temperatures may be wrong by a factor of two or more. The Curie–Weiss temperature is +25 K.", "Magnons, by UppASD's linear spin-wave theory without anisotropy: their band is 90 meV wide, and the stiffness D of ħω = Dq² is 204 meV Å², the geometric mean of three principal values that run from 89 to 310. That is an exchange stiffness A of 0.18 pJ/m. The higher magnons would be broadened by the electrons' spin flips.", "The remaining notes are on the crystal's structure and ground state.", "The magnetic order is undecided, since the lowest states are too close to rank with confidence. DFT often gives a metal weak moments that the real one lacks, so this one's may not be real."]}, "run_times": {"this_property": ["r²SCAN single point (6 atoms, 150 k-points, spin-polarised, light settings): 19 s on 4 vCPUs (AMD EPYC).", "r²SCAN single point with exchange couplings (6 atoms, 1,200 k-points, spin-polarised): 3.9 min on 16 vCPUs (AMD EPYC).", "UppASD, classical Heisenberg Monte Carlo temperature scan with the model's ground state and spin waves (1 spin and 54 couplings per cell, supercells of some thousands of spins): 21 s on 16 vCPUs (Intel Xeon).", "Together these used 69 vCPU-minutes."]}}